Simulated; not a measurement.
{"formula": "CoN", "space_group": "F-43m", "property": "orbital make-up of the electronic states", "method": {"name": "r²SCAN, with Löwdin's projections of the states", "program": "our DFT code", "known_error": "In our tests on 61 crystals, our DFT code and VASP agreed within 0.05 eV on a centre and 1 point on a share nine times in ten, but another choice of orbitals often changes a share by 10 to 60% of itself, and typically moves a centre by 0.1 eV, or by 0.3 for an early metal's d and 0.7 for a metal's p."}, "notes": ["Our DFT code projects the states on free atoms' orbitals, made orthogonal by Löwdin's method, and our own script averages over energy, so counts and shares are approximate.", "A shell's centre is the mean energy of the middle 80% of its filled states, over all its element's atoms, and its marks are the means around their 10% and 90% points. Its count includes its share of the bonds, so a formally empty shell has one too.", "What a shell has below the lowest energy that is counted, as in the 2s bands of N, O and F, is left out, so its count can be short.", "Energies are from the Fermi level, and states are counted down to −12 eV. A shell may have gaps between its marks, so its centre is a mean and needn't be a level. Weight in a distant band can pull a mark far out, and the centre too.", "Densities of states are of both spins, and are converged to about 5%, except beside narrow peaks and in dips. Those at the Fermi level are averaged over about 0.1 eV, so beside a steep edge they take in its tail.", "The rest of the states lies in shells that aren't named, such as most elements' outer s, or in no orbital, as between the atoms. Most metals' empty p shells aren't projected on, so their neighbours' counts and shares take in part of that weight.", "The remaining notes are on the crystal's structure and ground state.", "r²SCAN can give a metal moments that are too large, or that the real one lacks, and can choose the wrong order.", "r²SCAN puts the magnetic metals Cr, Fe and Co too low in energy beside many of their compounds, so this crystal's energy above the hull may be too high."], "caution": "The crystal's structure or ground state is in some doubt; see the notes after the results.", "structure": {"cell": {"a": 4.252}, "sites": [["Co", "4a", 0, 0, 0], ["N", "4c", 0.25, 0.25, 0.25]], "relaxed_in": "r²SCAN", "starting_structure": "a calculated one from the Materials Project"}, "values": {"filled_shells": {"Co 3d": {"electrons_per_atom": 7.4, "centre_eV": -2.92, "lower_mark_eV": -6.2, "upper_mark_eV": -0.8}, "N 2p": {"electrons_per_atom": 4.1, "centre_eV": -5.68, "lower_mark_eV": -7.2, "upper_mark_eV": -2.2}}, "states_at_the_fermi_level_per_eV_per_atom": 0.47, "mean_states_per_eV_per_atom_in_ranges_from_the_fermi_level": {"−1.5 to 0 eV": 0.69, "−0.3 to 0 eV": 0.57, "0 to 0.3 eV": 0.48, "0 to 1.5 eV": 0.73}, "shares_at_the_fermi_level_percent": {"Co 3d": 66, "N 2p": 27, "the rest": 6}, "states_at_the_fermi_level_per_eV_per_atom_of_its_element": {"Co 3d": 0.63, "N 2p": 0.26}}, "ground_state": {"method": "r²SCAN", "program": "our DFT code", "energy_above_hull_meV_per_atom": 119, "magnetic_order": "antiferromagnetic"}, "notes_on_the_results": {"notes": ["Within 1.5 eV of the Fermi level the density of states, per eV and atom and averaged over about 0.1 eV, is highest (1.09) at −1.00 eV. It stays above half of that from −1.33 to −0.53 eV. Within 1.5 eV of the Fermi level it is lowest (0.42) at −1.40 eV.", "The remaining notes are on the crystal's structure and ground state.", "In its magnetic order, a distortion strains the crystal by up to 1.9%, which is averaged out in the structure that is given."]}, "run_times": {"this_property": ["Our DFT code, r²SCAN single point with density of states (4 atoms, 1,152 k-points, 7,260-point k-mesh for the density of states, spin-polarised): 39 s on 4 vCPUs (Intel Xeon)."]}}